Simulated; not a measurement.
{"material": "amorphous Sn₀.₉Si₀.₁O₂ on 4H-SiC", "family": "amorphous insulators on GaN and silicon carbide", "design": {"channel": "4H-SiC", "host": "Sn", "guest": "Si", "share": 0.1, "nitrogen": 0}, "what": "one periodic stack of amorphous Sn₀.₉Si₀.₁O₂ and 4H-SiC(0001), with two interfaces", "formula": "Sn31C120H24O80Si123", "method": "Quenched from the melt with the learned potential PET-MAD, and partly relaxed in r²SCAN with the channel's inner planes held. The barriers use this stack's line-up, HSE06 edges for the channel, and dielectric-dependent PBE0 edges for the vibrating glass. The channel is two mirrored halves, whose backs are capped with hydrogen and face each other across a gap.", "check_against_measurements": {"summary": "Barriers for holes were compared with 18 photoemission values from three groups, mostly of simple oxides on GaN. A change of insulator within one group's values was 0.63 eV off, against 1.03 eV for predicting no change, but among the metal oxides alone it was hardly better than predicting no change. Barriers for electrons failed the same check (1.6 eV off, no better than no change), and oxynitrides, the interface's own dipole and the other properties are unchecked.", "properties": {"barrier for holes": {"bar": "missed, with an error in a change of 0.63 eV, where 0.5 was allowed and predicting no change gives 1.03", "least_change_taken_as_resolved": "0.65 eV"}}, "failed": {"barrier for electrons": "an error in a change of 1.63 eV, against a bar of 0.50 and 1.60 for predicting no change"}}, "known_limit": "Against 12 measured cases on GaN and SiC, ten of this method's conduction edges were within about 0.8 eV, as often high as low. MgO's was about 3 eV too low, and that of an oxide of Al and Ti 1.5 eV too high. So a change in the barrier for electrons between insulators was no better than predicting none.", "caveats": ["By our own rule, a cell is partly crystallised if its cations' strongest Bragg peak is over half a perfect crystal's. Glassy ones have 0.15 to 0.4 of it, and some lie between.", "The hybrid's gaps of these glasses can miss those of real films by about 2 eV either way. Silica's is 9.9 eV against a measured 8.9 (Afanas'ev and Stesmans, 2000), and MgO's barriers on GaN are 2.3 eV for holes and 0.1 for electrons, against a measured 1.2 and 2.8 (Supardan and colleagues, 2019)."], "quench_ps": 13.8, "partly_crystallised": false, "strongest_bragg_peak_of_the_cations": 0.294, "barriers_ev": {"electrons": -1.805, "holes": 2.137}, "r2scan_gap_at_one_k_point_ev": 1.057, "largest_force_left_ev_angstrom": 0.084, "structure_from_learned_potential": {"lattice_angstrom": [[9.228, 5.328, 0.0], [-9.228, 5.328, 0.0], [0.0, 0.0, 45.102]], "sites_fractional": [["Si", 0.9955, 0.5011, 0.6071], ["Si", 0.1669, 0.8378, 0.6071], ["Si", 1.0, 0.0042, 0.6051], ["Si", 0.163, 0.3355, 0.6073], ["Si", 0.3285, 0.6696, 0.6067], ["Si", 0.3332, 0.1688, 0.6086], ["Si", 0.4955, 0.5025, 0.6098], ["Si", 0.6607, 0.8329, 0.6088], ["Si", 0.4994, 0.0039, 0.6065], ["Si", 0.6589, 0.3388, 0.6119], ["Si", 0.8354, 0.6735, 0.61], ["Si", 0.8316, 0.168, 0.6086], ["C", 0.163, 0.6691, 0.5934], ["C", 0.332, 0.003, 0.5932], ["C", 0.1676, 0.1707, 0.5934], ["C", 0.331, 0.5029, 0.5941], ["C", 0.4973, 0.8346, 0.5933], ["C", 0.496, 0.3369, 0.5947], ["C", 0.6653, 0.6676, 0.5954], ["C", 0.8293, 0.9997, 0.5939], ["C", 0.667, 0.1737, 0.5952], ["C", 0.8285, 0.503, 0.5955], ["C", 0.9995, 0.8358, 0.5936], ["C", 0.9969, 0.3347, 0.5933], ["Si", 0.1661, 0.6671, 0.5517], ["Si", 0.333, 0.0007, 0.5517], ["Si", 0.1675, 0.1678, 0.5517], ["Si", 0.3333, 0.5003, 0.5521], ["Si", 0.4998, 0.8334, 0.5518], ["Si", 0.4996, 0.3342, 0.5527], ["Si", 0.6665, 0.6663, 0.5528], ["Si", 0.8319, 0.9997, 0.552], ["Si", 0.6672, 0.1691, 0.5528], ["Si", 0.8314, 0.5001, 0.5529], ["Si", 0.9996, 0.8331, 0.5517], ["Si", 0.9991, 0.3333, 0.5519], ["C", 0.1667, 0.5, 0.5379], ["C", 0.3333, 0.8333, 0.5379], ["C", 0.1667, 1.0, 0.5379], ["C", 0.3333, 0.3333, 0.5379], ["C", 0.5, 0.6667, 0.5379], ["C", 0.5, 0.1667, 0.5379], ["C", 0.6667, 0.5, 0.5379], ["C", 0.8333, 0.8333, 0.5379], ["C", 0.6667, 1.0, 0.5379], ["C", 0.8333, 0.3333, 0.5379], ["C", 0.0, 0.6667, 0.5379], ["C", 0.0, 0.1667, 0.5379], ["Si", 0.1667, 0.5, 0.4959], ["Si", 0.3333, 0.8333, 0.4959], ["Si", 0.1667, 1.0, 0.4959], ["Si", 0.3333, 0.3333, 0.4959], ["Si", 0.5, 0.6667, 0.4959], ["Si", 0.5, 0.1667, 0.4959], ["Si", 0.6667, 0.5, 0.4959], ["Si", 0.8333, 0.8333, 0.4959], ["Si", 0.6667, 1.0, 0.4959], ["Si", 0.8333, 0.3333, 0.4959], ["Si", 0.0, 0.6667, 0.4959], ["Si", 0.0, 0.1667, 0.4959], ["C", 0.1667, 0.6667, 0.482], ["C", 0.3333, 0.0, 0.482], ["C", 0.1667, 0.1667, 0.482], ["C", 0.3333, 0.5, 0.482], ["C", 0.5, 0.8333, 0.482], ["C", 0.5, 0.3333, 0.482], ["C", 0.6667, 0.6667, 0.482], ["C", 0.8333, 0.0, 0.482], ["C", 0.6667, 0.1667, 0.482], ["C", 0.8333, 0.5, 0.482], ["C", 0.0, 0.8333, 0.482], ["C", 0.0, 0.3333, 0.482], ["Si", 0.1667, 0.6667, 0.4401], ["Si", 0.3333, 0.0, 0.4401], ["Si", 0.1667, 0.1667, 0.4401], ["Si", 0.3333, 0.5, 0.4401], ["Si", 0.5, 0.8333, 0.4401], ["Si", 0.5, 0.3333, 0.4401], ["Si", 0.6667, 0.6667, 0.4401], ["Si", 0.8333, 0.0, 0.4401], ["Si", 0.6667, 0.1667, 0.4401], ["Si", 0.8333, 0.5, 0.4401], ["Si", 0.0, 0.8333, 0.4401], ["Si", 0.0, 0.3333, 0.4401], ["C", 1.0, 0.5, 0.4263], ["C", 0.1667, 0.8333, 0.4263], ["C", 0.0, 0.0, 0.4263], ["C", 0.1667, 0.3333, 0.4263], ["C", 0.3333, 0.6667, 0.4263], ["C", 0.3333, 0.1667, 0.4263], ["C", 0.5, 0.5, 0.4263], ["C", 0.6667, 0.8333, 0.4263], ["C", 0.5, 1.0, 0.4263], ["C", 0.6667, 0.3333, 0.4263], ["C", 0.8333, 0.6667, 0.4263], ["C", 0.8333, 0.1667, 0.4263], ["Si", 1.0, 0.5, 0.3843], ["Si", 0.1667, 0.8333, 0.3843], ["Si", 0.0, 0.0, 0.3843], ["Si", 0.1667, 0.3333, 0.3843], ["Si", 0.3333, 0.6667, 0.3843], ["Si", 0.3333, 0.1667, 0.3843], ["Si", 0.5, 0.5, 0.3843], ["Si", 0.6667, 0.8333, 0.3843], ["Si", 0.5, 1.0, 0.3843], ["Si", 0.6667, 0.3333, 0.3843], ["Si", 0.8333, 0.6667, 0.3843], ["Si", 0.8333, 0.1667, 0.3843], ["C", 0.1667, 0.6667, 0.3703], ["C", 0.3333, 0.0, 0.3703], ["C", 0.1667, 0.1667, 0.3703], ["C", 0.3333, 0.5, 0.3703], ["C", 0.5, 0.8333, 0.3703], ["C", 0.5, 0.3333, 0.3703], ["C", 0.6667, 0.6667, 0.3703], ["C", 0.8333, 0.0, 0.3703], ["C", 0.6667, 0.1667, 0.3703], ["C", 0.8333, 0.5, 0.3703], ["C", 0.0, 0.8333, 0.3703], ["C", 0.0, 0.3333, 0.3703], ["H", 0.1667, 0.6667, 0.3466], ["H", 0.3333, 0.0, 0.3466], ["H", 0.1667, 0.1667, 0.3466], ["H", 0.3333, 0.5, 0.3466], ["H", 0.5, 0.8333, 0.3466], ["H", 0.5, 0.3333, 0.3466], ["H", 0.6667, 0.6667, 0.3466], ["H", 0.8333, 0.0, 0.3466], ["H", 0.6667, 0.1667, 0.3466], ["H", 0.8333, 0.5, 0.3466], ["H", 0.0, 0.8333, 0.3466], ["H", 0.0, 0.3333, 0.3466], ["Si", 0.0078, 0.4994, 0.9984], ["Si", 0.1692, 0.83, 0.9994], ["Si", 0.0066, 0.9999, 0.9987], ["Si", 0.1713, 0.3301, 0.9968], ["Si", 0.3416, 0.6704, 0.9987], ["Si", 0.336, 0.1646, 0.9987], ["Si", 0.5015, 0.496, 1.0], ["Si", 0.6711, 0.8329, 0.0004], ["Si", 0.5019, 0.9975, 0.9983], ["Si", 0.6731, 0.3333, 0.0001], ["Si", 0.8361, 0.6641, 0.0011], ["Si", 0.8361, 0.162, 0.998], ["C", 0.1719, 0.6659, 0.0135], ["C", 0.3358, 0.998, 0.013], ["C", 0.1701, 0.1657, 0.0133], ["C", 0.3348, 0.4986, 0.0126], ["C", 0.5054, 0.8351, 0.014], ["C", 0.5028, 0.3305, 0.0137], ["C", 0.6685, 0.6642, 0.0142], ["C", 0.8394, 0.9993, 0.0132], ["C", 0.6696, 0.1636, 0.013], ["C", 0.8401, 0.5001, 0.0139], ["C", 0.003, 0.8327, 0.0136], ["C", 0.0034, 0.3302, 0.012], ["Si", 0.1676, 0.6664, 0.0552], ["Si", 0.334, 0.9997, 0.0551], ["Si", 0.1671, 0.1668, 0.0551], ["Si", 0.3329, 0.4994, 0.0549], ["Si", 0.5006, 0.8339, 0.0555], ["Si", 0.5001, 0.3325, 0.0554], ["Si", 0.6666, 0.6661, 0.0558], ["Si", 0.8348, 0.0004, 0.0553], ["Si", 0.6671, 0.1657, 0.0551], ["Si", 0.8348, 0.5, 0.0556], ["Si", 0.0007, 0.8336, 0.0556], ["Si", 0.0008, 0.3327, 0.0546], ["C", 0.1667, 0.5, 0.0697], ["C", 0.3333, 0.8333, 0.0697], ["C", 0.1667, 1.0, 0.0697], ["C", 0.3333, 0.3333, 0.0697], ["C", 0.5, 0.6667, 0.0697], ["C", 0.5, 0.1667, 0.0697], ["C", 0.6667, 0.5, 0.0697], ["C", 0.8333, 0.8333, 0.0697], ["C", 0.6667, 1.0, 0.0697], ["C", 0.8333, 0.3333, 0.0697], ["C", 0.0, 0.6667, 0.0697], ["C", 0.0, 0.1667, 0.0697], ["Si", 0.1667, 0.5, 0.1117], ["Si", 0.3333, 0.8333, 0.1117], ["Si", 0.1667, 1.0, 0.1117], ["Si", 0.3333, 0.3333, 0.1117], ["Si", 0.5, 0.6667, 0.1117], ["Si", 0.5, 0.1667, 0.1117], ["Si", 0.6667, 0.5, 0.1117], ["Si", 0.8333, 0.8333, 0.1117], ["Si", 0.6667, 1.0, 0.1117], ["Si", 0.8333, 0.3333, 0.1117], ["Si", 0.0, 0.6667, 0.1117], ["Si", 0.0, 0.1667, 0.1117], ["C", 0.1667, 0.6667, 0.1256], ["C", 0.3333, 0.0, 0.1256], ["C", 0.1667, 0.1667, 0.1256], ["C", 0.3333, 0.5, 0.1256], ["C", 0.5, 0.8333, 0.1256], ["C", 0.5, 0.3333, 0.1256], ["C", 0.6667, 0.6667, 0.1256], ["C", 0.8333, 0.0, 0.1256], ["C", 0.6667, 0.1667, 0.1256], ["C", 0.8333, 0.5, 0.1256], ["C", 0.0, 0.8333, 0.1256], ["C", 0.0, 0.3333, 0.1256], ["Si", 0.1667, 0.6667, 0.1675], ["Si", 0.3333, 0.0, 0.1675], ["Si", 0.1667, 0.1667, 0.1675], ["Si", 0.3333, 0.5, 0.1675], ["Si", 0.5, 0.8333, 0.1675], ["Si", 0.5, 0.3333, 0.1675], ["Si", 0.6667, 0.6667, 0.1675], ["Si", 0.8333, 0.0, 0.1675], ["Si", 0.6667, 0.1667, 0.1675], ["Si", 0.8333, 0.5, 0.1675], ["Si", 0.0, 0.8333, 0.1675], ["Si", 0.0, 0.3333, 0.1675], ["C", 1.0, 0.5, 0.1813], ["C", 0.1667, 0.8333, 0.1813], ["C", 0.0, 0.0, 0.1813], ["C", 0.1667, 0.3333, 0.1813], ["C", 0.3333, 0.6667, 0.1813], ["C", 0.3333, 0.1667, 0.1813], ["C", 0.5, 0.5, 0.1813], ["C", 0.6667, 0.8333, 0.1813], ["C", 0.5, 1.0, 0.1813], ["C", 0.6667, 0.3333, 0.1813], ["C", 0.8333, 0.6667, 0.1813], ["C", 0.8333, 0.1667, 0.1813], ["Si", 1.0, 0.5, 0.2233], ["Si", 0.1667, 0.8333, 0.2233], ["Si", 0.0, 0.0, 0.2233], ["Si", 0.1667, 0.3333, 0.2233], ["Si", 0.3333, 0.6667, 0.2233], ["Si", 0.3333, 0.1667, 0.2233], ["Si", 0.5, 0.5, 0.2233], ["Si", 0.6667, 0.8333, 0.2233], ["Si", 0.5, 1.0, 0.2233], ["Si", 0.6667, 0.3333, 0.2233], ["Si", 0.8333, 0.6667, 0.2233], ["Si", 0.8333, 0.1667, 0.2233], ["C", 0.1667, 0.6667, 0.2373], ["C", 0.3333, 0.0, 0.2373], ["C", 0.1667, 0.1667, 0.2373], ["C", 0.3333, 0.5, 0.2373], ["C", 0.5, 0.8333, 0.2373], ["C", 0.5, 0.3333, 0.2373], ["C", 0.6667, 0.6667, 0.2373], ["C", 0.8333, 0.0, 0.2373], ["C", 0.6667, 0.1667, 0.2373], ["C", 0.8333, 0.5, 0.2373], ["C", 0.0, 0.8333, 0.2373], ["C", 0.0, 0.3333, 0.2373], ["H", 0.1667, 0.6667, 0.261], ["H", 0.3333, 0.0, 0.261], ["H", 0.1667, 0.1667, 0.261], ["H", 0.3333, 0.5, 0.261], ["H", 0.5, 0.8333, 0.261], ["H", 0.5, 0.3333, 0.261], ["H", 0.6667, 0.6667, 0.261], ["H", 0.8333, 0.0, 0.261], ["H", 0.6667, 0.1667, 0.261], ["H", 0.8333, 0.5, 0.261], ["H", 0.0, 0.8333, 0.261], ["H", 0.0, 0.3333, 0.261], ["Sn", 0.8373, 0.0172, 0.9216], ["O", 0.5801, 0.4357, 0.8428], ["O", 0.6379, 0.349, 0.6474], ["O", 0.3493, 0.1739, 0.7656], ["Sn", 0.2975, 0.665, 0.8637], ["O", 0.4833, 0.5065, 0.6467], ["O", 0.0717, 0.6337, 0.7042], ["O", 0.5403, 0.7992, 0.7657], ["Sn", 0.4496, 0.8276, 0.9289], ["Sn", 0.198, 0.3935, 0.7277], ["Sn", 0.3421, 0.6979, 0.7834], ["O", 0.4752, 0.0242, 0.7507], ["O", 0.6024, 0.7718, 0.7098], ["Si", 0.9514, 0.627, 0.8741], ["Sn", 0.1252, 0.529, 0.6741], ["O", 0.8728, 0.3089, 0.9116], ["O", 0.6403, 0.3122, 0.7585], ["O", 0.8361, 0.8226, 0.92], ["Sn", 0.4834, 0.7141, 0.6731], ["O", 0.9538, 0.994, 0.6959], ["O", 0.1035, 0.1904, 0.7441], ["O", 0.122, 0.7178, 0.8611], ["O", 0.1385, 0.9151, 0.8107], ["O", 0.9736, 0.6299, 0.9109], ["Sn", 0.485, 0.3546, 0.6768], ["O", 0.6794, 0.761, 0.8311], ["O", 0.908, 0.7512, 0.8675], ["O", 0.1458, 0.9676, 0.9085], ["O", 0.4329, 0.8703, 0.88], ["O", 0.5034, 0.9989, 0.9614], ["O", 0.834, 0.6679, 0.9641], ["O", 0.86, 0.4668, 0.8632], ["Sn", 0.4913, 0.0055, 0.8439], ["O", 0.8396, 0.1598, 0.6445], ["O", 0.3136, 0.2837, 0.8934], ["O", 0.7929, 0.7739, 0.7504], ["O", 0.4986, 0.0013, 0.642], ["O", 0.689, 0.0574, 0.8268], ["O", 0.9152, 0.9787, 0.7915], ["Sn", 0.5688, 0.9291, 0.7305], ["O", 0.5845, 0.5196, 0.7827], ["O", 0.3678, 0.8083, 0.8238], ["Sn", 0.8341, 0.9863, 0.8321], ["Sn", 0.7642, 0.4753, 0.7854], ["O", 0.3409, 0.1639, 0.6452], ["O", 0.8255, 0.1463, 0.9613], ["O", 0.3032, 0.5589, 0.6945], ["Sn", 0.2826, 0.1254, 0.8123], ["O", 0.6501, 0.5485, 0.9004], ["O", 0.0395, 0.1644, 0.9081], ["O", 0.2889, 0.3036, 0.8276], ["Sn", 0.2373, 0.1125, 0.7265], ["O", 0.4417, 0.1696, 0.7008], ["O", 0.1831, 0.9474, 0.6954], ["Sn", 0.2078, 0.1788, 0.9331], ["O", 0.2207, 0.74, 0.7569], ["O", 0.1703, 0.85, 0.644], ["O", 0.5773, 0.5045, 0.708], ["Sn", 0.6524, 0.6512, 0.9406], ["O", 0.013, 0.0142, 0.6417], ["Si", 0.5037, 0.1641, 0.7688], ["Sn", 0.5332, 0.3357, 0.8817], ["O", 0.9349, 0.6126, 0.756], ["O", 0.5261, 0.2229, 0.9157], ["O", 0.4457, 0.5931, 0.862], ["O", 0.3061, 0.5474, 0.8122], ["O", 0.6908, 0.3425, 0.9648], ["O", 0.4798, 0.1322, 0.805], ["O", 0.651, 0.0166, 0.9162], ["Sn", 0.6827, 0.2035, 0.9352], ["O", 0.2533, 0.6653, 0.9107], ["O", 0.6178, 0.2064, 0.8618], ["O", 0.646, 0.8247, 0.6448], ["O", 0.2734, 0.2819, 0.699], ["O", 0.3325, 0.1603, 0.9627], ["O", 0.9537, 0.2122, 0.8439], ["Sn", 0.9972, 0.1677, 0.6691], ["O", 0.0177, 0.5039, 0.9627], ["O", 0.0318, 0.3315, 0.6953], ["O", 0.5538, 0.7257, 0.913], ["O", 0.9923, 0.5066, 0.643], ["Sn", 0.9654, 0.8089, 0.7824], ["O", 0.1419, 0.4516, 0.8763], ["Sn", 0.1436, 0.2651, 0.8657], ["O", 0.3296, 0.0603, 0.8531], ["Sn", 0.8111, 0.2824, 0.8422], ["O", 0.316, 0.6688, 0.6435], ["O", 0.7865, 0.9417, 0.8763], ["O", 0.8397, 0.3592, 0.8027], ["Sn", 0.6659, 0.72, 0.875], ["O", 0.0182, 0.9993, 0.9613], ["Sn", 0.0054, 0.86, 0.6701], ["Sn", 0.5801, 0.6231, 0.7431], ["O", 0.8534, 0.6976, 0.6467], ["O", 0.5057, 0.4921, 0.9639], ["Sn", 0.9053, 0.9981, 0.7444], ["O", 0.863, 0.6508, 0.81], ["O", 0.0766, 0.4628, 0.7476], ["O", 0.0675, 0.9379, 0.7473], ["O", 0.1746, 0.3174, 0.9605], ["Si", 0.0736, 0.6092, 0.7406], ["Sn", 0.4789, 0.5229, 0.8213], ["Sn", 0.3671, 0.0005, 0.672], ["O", 0.4412, 0.8774, 0.6934], ["Sn", 0.0091, 0.8111, 0.937], ["O", 0.1531, 0.3325, 0.6435], ["Sn", 0.058, 0.4887, 0.9206], ["Sn", 0.1226, 0.9164, 0.8637], ["O", 0.1612, 0.823, 0.9633], ["O", 0.3644, 0.5309, 0.7529], ["O", 0.7767, 0.0701, 0.7321], ["O", 0.3597, 0.6864, 0.9632], ["O", 0.0654, 0.0573, 0.8486], ["O", 0.6765, 0.8297, 0.9643]]}, "structure_after_r2scan": {"lattice_angstrom": [[9.228, 5.328, 0.0], [-9.228, 5.328, 0.0], [0.0, 0.0, 45.102]], "sites_fractional": [["Si", 0.9941, 0.4997, 0.6072], ["Si", 0.166, 0.836, 0.6068], ["Si", 0.9994, 0.003, 0.605], ["Si", 0.1617, 0.3349, 0.6073], ["Si", 0.327, 0.6681, 0.6066], ["Si", 0.3319, 0.1675, 0.6085], ["Si", 0.4945, 0.5015, 0.6096], ["Si", 0.6596, 0.8315, 0.609], ["Si", 0.4988, 0.0027, 0.607], ["Si", 0.6581, 0.337, 0.6118], ["Si", 0.8334, 0.6715, 0.6096], ["Si", 0.8305, 0.1663, 0.6087], ["C", 0.1618, 0.6675, 0.5935], ["C", 0.3314, 0.0019, 0.5934], ["C", 0.1666, 0.1701, 0.5936], ["C", 0.3302, 0.5019, 0.5943], ["C", 0.4962, 0.8338, 0.5937], ["C", 0.4952, 0.3358, 0.5949], ["C", 0.6639, 0.6664, 0.5955], ["C", 0.8286, 0.9983, 0.5942], ["C", 0.6659, 0.172, 0.5954], ["C", 0.8274, 0.5015, 0.5956], ["C", 0.9986, 0.8347, 0.5937], ["C", 0.9958, 0.3337, 0.5935], ["Si", 0.166, 0.6669, 0.5516], ["Si", 0.333, 0.0005, 0.5517], ["Si", 0.1675, 0.1678, 0.5517], ["Si", 0.333, 0.5, 0.5521], ["Si", 0.4995, 0.8332, 0.5519], ["Si", 0.4994, 0.334, 0.5526], ["Si", 0.6662, 0.666, 0.5527], ["Si", 0.8317, 0.9993, 0.552], ["Si", 0.6672, 0.1687, 0.5527], ["Si", 0.8313, 0.4997, 0.5528], ["Si", 0.9995, 0.8329, 0.5516], ["Si", 0.9989, 0.3331, 0.5519], ["C", 0.1667, 0.5, 0.5379], ["C", 0.3333, 0.8333, 0.5379], ["C", 0.1667, 1.0, 0.5379], ["C", 0.3333, 0.3333, 0.5379], ["C", 0.5, 0.6667, 0.5379], ["C", 0.5, 0.1667, 0.5379], ["C", 0.6667, 0.5, 0.5379], ["C", 0.8333, 0.8333, 0.5379], ["C", 0.6667, 1.0, 0.5379], ["C", 0.8333, 0.3333, 0.5379], ["C", 0.0, 0.6667, 0.5379], ["C", 0.0, 0.1667, 0.5379], ["Si", 0.1667, 0.5, 0.4959], ["Si", 0.3333, 0.8333, 0.4959], ["Si", 0.1667, 1.0, 0.4959], ["Si", 0.3333, 0.3333, 0.4959], ["Si", 0.5, 0.6667, 0.4959], ["Si", 0.5, 0.1667, 0.4959], ["Si", 0.6667, 0.5, 0.4959], ["Si", 0.8333, 0.8333, 0.4959], ["Si", 0.6667, 1.0, 0.4959], ["Si", 0.8333, 0.3333, 0.4959], ["Si", 0.0, 0.6667, 0.4959], ["Si", 0.0, 0.1667, 0.4959], ["C", 0.1667, 0.6667, 0.482], ["C", 0.3333, 0.0, 0.482], ["C", 0.1667, 0.1667, 0.482], ["C", 0.3333, 0.5, 0.482], ["C", 0.5, 0.8333, 0.482], ["C", 0.5, 0.3333, 0.482], ["C", 0.6667, 0.6667, 0.482], ["C", 0.8333, 0.0, 0.482], ["C", 0.6667, 0.1667, 0.482], ["C", 0.8333, 0.5, 0.482], ["C", 0.0, 0.8333, 0.482], ["C", 0.0, 0.3333, 0.482], ["Si", 0.1667, 0.6667, 0.4401], ["Si", 0.3333, 0.0, 0.4401], ["Si", 0.1667, 0.1667, 0.4401], ["Si", 0.3333, 0.5, 0.4401], ["Si", 0.5, 0.8333, 0.4401], ["Si", 0.5, 0.3333, 0.4401], ["Si", 0.6667, 0.6667, 0.4401], ["Si", 0.8333, 0.0, 0.4401], ["Si", 0.6667, 0.1667, 0.4401], ["Si", 0.8333, 0.5, 0.4401], ["Si", 0.0, 0.8333, 0.4401], ["Si", 0.0, 0.3333, 0.4401], ["C", 1.0, 0.5, 0.4263], ["C", 0.1667, 0.8333, 0.4263], ["C", 0.0, 0.0, 0.4263], ["C", 0.1667, 0.3333, 0.4263], ["C", 0.3333, 0.6667, 0.4263], ["C", 0.3333, 0.1667, 0.4263], ["C", 0.5, 0.5, 0.4263], ["C", 0.6667, 0.8333, 0.4263], ["C", 0.5, 1.0, 0.4263], ["C", 0.6667, 0.3333, 0.4263], ["C", 0.8333, 0.6667, 0.4263], ["C", 0.8333, 0.1667, 0.4263], ["Si", 1.0, 0.5, 0.3843], ["Si", 0.1667, 0.8333, 0.3843], ["Si", 0.0, 0.0, 0.3843], ["Si", 0.1667, 0.3333, 0.3843], ["Si", 0.3333, 0.6667, 0.3843], ["Si", 0.3333, 0.1667, 0.3843], ["Si", 0.5, 0.5, 0.3843], ["Si", 0.6667, 0.8333, 0.3843], ["Si", 0.5, 1.0, 0.3843], ["Si", 0.6667, 0.3333, 0.3843], ["Si", 0.8333, 0.6667, 0.3843], ["Si", 0.8333, 0.1667, 0.3843], ["C", 0.1667, 0.6667, 0.3703], ["C", 0.3333, 0.0, 0.3703], ["C", 0.1667, 0.1667, 0.3703], ["C", 0.3333, 0.5, 0.3703], ["C", 0.5, 0.8333, 0.3703], ["C", 0.5, 0.3333, 0.3703], ["C", 0.6667, 0.6667, 0.3703], ["C", 0.8333, 0.0, 0.3703], ["C", 0.6667, 0.1667, 0.3703], ["C", 0.8333, 0.5, 0.3703], ["C", 0.0, 0.8333, 0.3703], ["C", 0.0, 0.3333, 0.3703], ["H", 0.1667, 0.6667, 0.3466], ["H", 0.3333, 0.0, 0.3466], ["H", 0.1667, 0.1667, 0.3466], ["H", 0.3333, 0.5, 0.3466], ["H", 0.5, 0.8333, 0.3466], ["H", 0.5, 0.3333, 0.3466], ["H", 0.6667, 0.6667, 0.3466], ["H", 0.8333, 0.0, 0.3466], ["H", 0.6667, 0.1667, 0.3466], ["H", 0.8333, 0.5, 0.3466], ["H", 0.0, 0.8333, 0.3466], ["H", 0.0, 0.3333, 0.3466], ["Si", 0.0066, 0.4989, 0.999], ["Si", 0.1679, 0.8293, 0.9996], ["Si", 0.0037, 0.9989, 0.9996], ["Si", 0.1696, 0.3303, 0.9971], ["Si", 0.3412, 0.6701, 0.9988], ["Si", 0.3344, 0.1636, 0.9989], ["Si", 0.5003, 0.495, 0.0002], ["Si", 0.6714, 0.8326, 0.0007], ["Si", 0.5015, 0.9971, 0.9985], ["Si", 0.6719, 0.3316, 0.0], ["Si", 0.8348, 0.6621, 0.0015], ["Si", 0.8351, 0.1623, 0.9998], ["C", 0.1716, 0.6658, 0.0135], ["C", 0.3351, 0.9974, 0.0128], ["C", 0.1689, 0.1653, 0.0131], ["C", 0.3339, 0.4981, 0.0125], ["C", 0.5055, 0.8346, 0.0138], ["C", 0.502, 0.3295, 0.0134], ["C", 0.6677, 0.6635, 0.014], ["C", 0.8379, 0.9985, 0.0138], ["C", 0.6683, 0.163, 0.0134], ["C", 0.8385, 0.4986, 0.014], ["C", 0.0016, 0.8318, 0.0135], ["C", 0.0028, 0.3303, 0.0124], ["Si", 0.1677, 0.6665, 0.0554], ["Si", 0.3339, 0.9995, 0.0552], ["Si", 0.1669, 0.1667, 0.0553], ["Si", 0.3326, 0.4993, 0.055], ["Si", 0.5008, 0.8339, 0.0556], ["Si", 0.5, 0.3322, 0.0555], ["Si", 0.6664, 0.6659, 0.0559], ["Si", 0.8343, 1.0, 0.0558], ["Si", 0.6665, 0.1656, 0.0554], ["Si", 0.8345, 0.4997, 0.0558], ["Si", 0.0004, 0.8333, 0.0557], ["Si", 0.0008, 0.3329, 0.055], ["C", 0.1667, 0.5, 0.0697], ["C", 0.3333, 0.8333, 0.0697], ["C", 0.1667, 1.0, 0.0697], ["C", 0.3333, 0.3333, 0.0697], ["C", 0.5, 0.6667, 0.0697], ["C", 0.5, 0.1667, 0.0697], ["C", 0.6667, 0.5, 0.0697], ["C", 0.8333, 0.8333, 0.0697], ["C", 0.6667, 1.0, 0.0697], ["C", 0.8333, 0.3333, 0.0697], ["C", 0.0, 0.6667, 0.0697], ["C", 0.0, 0.1667, 0.0697], ["Si", 0.1667, 0.5, 0.1117], ["Si", 0.3333, 0.8333, 0.1117], ["Si", 0.1667, 1.0, 0.1117], ["Si", 0.3333, 0.3333, 0.1117], ["Si", 0.5, 0.6667, 0.1117], ["Si", 0.5, 0.1667, 0.1117], ["Si", 0.6667, 0.5, 0.1117], ["Si", 0.8333, 0.8333, 0.1117], ["Si", 0.6667, 1.0, 0.1117], ["Si", 0.8333, 0.3333, 0.1117], ["Si", 0.0, 0.6667, 0.1117], ["Si", 0.0, 0.1667, 0.1117], ["C", 0.1667, 0.6667, 0.1256], ["C", 0.3333, 0.0, 0.1256], ["C", 0.1667, 0.1667, 0.1256], ["C", 0.3333, 0.5, 0.1256], ["C", 0.5, 0.8333, 0.1256], ["C", 0.5, 0.3333, 0.1256], ["C", 0.6667, 0.6667, 0.1256], ["C", 0.8333, 0.0, 0.1256], ["C", 0.6667, 0.1667, 0.1256], ["C", 0.8333, 0.5, 0.1256], ["C", 0.0, 0.8333, 0.1256], ["C", 0.0, 0.3333, 0.1256], ["Si", 0.1667, 0.6667, 0.1675], ["Si", 0.3333, 0.0, 0.1675], ["Si", 0.1667, 0.1667, 0.1675], ["Si", 0.3333, 0.5, 0.1675], ["Si", 0.5, 0.8333, 0.1675], ["Si", 0.5, 0.3333, 0.1675], ["Si", 0.6667, 0.6667, 0.1675], ["Si", 0.8333, 0.0, 0.1675], ["Si", 0.6667, 0.1667, 0.1675], ["Si", 0.8333, 0.5, 0.1675], ["Si", 0.0, 0.8333, 0.1675], ["Si", 0.0, 0.3333, 0.1675], ["C", 1.0, 0.5, 0.1813], ["C", 0.1667, 0.8333, 0.1813], ["C", 0.0, 0.0, 0.1813], ["C", 0.1667, 0.3333, 0.1813], ["C", 0.3333, 0.6667, 0.1813], ["C", 0.3333, 0.1667, 0.1813], ["C", 0.5, 0.5, 0.1813], ["C", 0.6667, 0.8333, 0.1813], ["C", 0.5, 1.0, 0.1813], ["C", 0.6667, 0.3333, 0.1813], ["C", 0.8333, 0.6667, 0.1813], ["C", 0.8333, 0.1667, 0.1813], ["Si", 1.0, 0.5, 0.2233], ["Si", 0.1667, 0.8333, 0.2233], ["Si", 0.0, 0.0, 0.2233], ["Si", 0.1667, 0.3333, 0.2233], ["Si", 0.3333, 0.6667, 0.2233], ["Si", 0.3333, 0.1667, 0.2233], ["Si", 0.5, 0.5, 0.2233], ["Si", 0.6667, 0.8333, 0.2233], ["Si", 0.5, 1.0, 0.2233], ["Si", 0.6667, 0.3333, 0.2233], ["Si", 0.8333, 0.6667, 0.2233], ["Si", 0.8333, 0.1667, 0.2233], ["C", 0.1667, 0.6667, 0.2373], ["C", 0.3333, 0.0, 0.2373], ["C", 0.1667, 0.1667, 0.2373], ["C", 0.3333, 0.5, 0.2373], ["C", 0.5, 0.8333, 0.2373], ["C", 0.5, 0.3333, 0.2373], ["C", 0.6667, 0.6667, 0.2373], ["C", 0.8333, 0.0, 0.2373], ["C", 0.6667, 0.1667, 0.2373], ["C", 0.8333, 0.5, 0.2373], ["C", 0.0, 0.8333, 0.2373], ["C", 0.0, 0.3333, 0.2373], ["H", 0.1667, 0.6667, 0.261], ["H", 0.3333, 0.0, 0.261], ["H", 0.1667, 0.1667, 0.261], ["H", 0.3333, 0.5, 0.261], ["H", 0.5, 0.8333, 0.261], ["H", 0.5, 0.3333, 0.261], ["H", 0.6667, 0.6667, 0.261], ["H", 0.8333, 0.0, 0.261], ["H", 0.6667, 0.1667, 0.261], ["H", 0.8333, 0.5, 0.261], ["H", 0.0, 0.8333, 0.261], ["H", 0.0, 0.3333, 0.261], ["Sn", 0.8382, 0.0023, 0.9313], ["O", 0.571, 0.4201, 0.8432], ["O", 0.6367, 0.3466, 0.6475], ["O", 0.3377, 0.1563, 0.7654], ["Sn", 0.2893, 0.6491, 0.8646], ["O", 0.4807, 0.504, 0.6472], ["O", 0.0715, 0.6185, 0.7045], ["O", 0.5271, 0.7814, 0.7655], ["Sn", 0.4505, 0.8211, 0.9282], ["Sn", 0.1892, 0.3786, 0.7273], ["Sn", 0.3304, 0.6792, 0.7834], ["O", 0.4621, 0.004, 0.7508], ["O", 0.5917, 0.7533, 0.7096], ["Si", 0.9455, 0.608, 0.874], ["Sn", 0.1233, 0.5168, 0.673], ["O", 0.8694, 0.3018, 0.9128], ["O", 0.6296, 0.2908, 0.7591], ["O", 0.8346, 0.8122, 0.9197], ["Sn", 0.4795, 0.6955, 0.6718], ["O", 0.9451, 0.984, 0.6955], ["O", 0.0943, 0.1754, 0.7442], ["O", 0.116, 0.6991, 0.8612], ["O", 0.1275, 0.8967, 0.8099], ["O", 0.9698, 0.614, 0.9108], ["Sn", 0.4779, 0.34, 0.6756], ["O", 0.6579, 0.7291, 0.8293], ["O", 0.9016, 0.7315, 0.8673], ["O", 0.1408, 0.9519, 0.9086], ["O", 0.4288, 0.8576, 0.8807], ["O", 0.5061, 0.9981, 0.9612], ["O", 0.8316, 0.6611, 0.9641], ["O", 0.8518, 0.4476, 0.8635], ["Sn", 0.4804, 0.9888, 0.8436], ["O", 0.8375, 0.1568, 0.6447], ["O", 0.3047, 0.2693, 0.8939], ["O", 0.7822, 0.7576, 0.7502], ["O", 0.4988, 0.0032, 0.6427], ["O", 0.6756, 0.0391, 0.8256], ["O", 0.9042, 0.9604, 0.7914], ["Sn", 0.5558, 0.91, 0.73], ["O", 0.576, 0.5012, 0.7821], ["O", 0.3582, 0.7889, 0.8246], ["Sn", 0.8169, 0.9646, 0.8307], ["Sn", 0.7551, 0.4579, 0.7847], ["O", 0.3383, 0.1618, 0.6455], ["O", 0.8251, 0.1438, 0.9631], ["O", 0.2985, 0.5447, 0.6944], ["Sn", 0.267, 0.1066, 0.8127], ["O", 0.6429, 0.5349, 0.9002], ["O", 0.027, 0.1456, 0.9094], ["O", 0.2827, 0.2879, 0.8283], ["Sn", 0.229, 0.099, 0.7261], ["O", 0.433, 0.1553, 0.7007], ["O", 0.1742, 0.9342, 0.6956], ["Sn", 0.2004, 0.1746, 0.9339], ["O", 0.2064, 0.7233, 0.7585], ["O", 0.1682, 0.8462, 0.644], ["O", 0.5675, 0.4831, 0.7081], ["Sn", 0.6515, 0.6417, 0.9402], ["O", 0.0152, 0.0122, 0.6419], ["Si", 0.4899, 0.144, 0.7688], ["Sn", 0.5254, 0.321, 0.8818], ["O", 0.9241, 0.5935, 0.7552], ["O", 0.5224, 0.2096, 0.9156], ["O", 0.4343, 0.5767, 0.8626], ["O", 0.2981, 0.5287, 0.8117], ["O", 0.6887, 0.3353, 0.9645], ["O", 0.4639, 0.112, 0.805], ["O", 0.6593, 0.0054, 0.9173], ["Sn", 0.6794, 0.1924, 0.9357], ["O", 0.249, 0.6492, 0.9112], ["O", 0.6079, 0.1893, 0.8615], ["O", 0.6436, 0.821, 0.6451], ["O", 0.262, 0.2659, 0.6985], ["O", 0.3265, 0.157, 0.9627], ["O", 0.9416, 0.1921, 0.8438], ["Sn", 0.9942, 0.161, 0.6685], ["O", 0.0176, 0.5046, 0.9632], ["O", 0.0236, 0.3202, 0.6955], ["O", 0.5493, 0.7131, 0.9134], ["O", 0.9892, 0.5034, 0.6432], ["Sn", 0.9557, 0.7906, 0.7814], ["O", 0.1341, 0.4335, 0.8765], ["Sn", 0.1306, 0.2453, 0.8661], ["O", 0.3185, 0.0394, 0.8532], ["Sn", 0.8011, 0.264, 0.842], ["O", 0.3128, 0.6643, 0.6437], ["O", 0.776, 0.9168, 0.8732], ["O", 0.8324, 0.3455, 0.8029], ["Sn", 0.6544, 0.7029, 0.8743], ["O", 0.0061, 0.9984, 0.9614], ["Sn", 0.0007, 0.8531, 0.6692], ["Sn", 0.5705, 0.6046, 0.7424], ["O", 0.8478, 0.6933, 0.6465], ["O", 0.5031, 0.4904, 0.964], ["Sn", 0.8968, 0.9822, 0.7434], ["O", 0.8547, 0.6339, 0.8094], ["O", 0.0715, 0.4479, 0.7488], ["O", 0.0578, 0.9226, 0.747], ["O", 0.1687, 0.3179, 0.9602], ["Si", 0.0655, 0.5917, 0.7405], ["Sn", 0.4742, 0.511, 0.8209], ["Sn", 0.359, 0.986, 0.6719], ["O", 0.4311, 0.8613, 0.6931], ["Sn", 0.0048, 0.7935, 0.9362], ["O", 0.1502, 0.3325, 0.6439], ["Sn", 0.0566, 0.4737, 0.9222], ["Sn", 0.1126, 0.899, 0.8644], ["O", 0.1596, 0.8241, 0.9634], ["O", 0.3564, 0.5113, 0.7527], ["O", 0.763, 0.0503, 0.7335], ["O", 0.3633, 0.6873, 0.9632], ["O", 0.063, 0.0432, 0.8483], ["O", 0.6859, 0.8317, 0.964]]}, "definitions": "The barrier for holes is the channel's valence edge less the insulator's, and that for electrons is the insulator's conduction edge less the channel's. By our own rule, the glass's valence edge passes over one filled level for every 20 anions, which in oxides usually puts it 0.2 to 0.7 eV under the highest, and with nitrogen can put it further. Its conduction edge passes over up to as many empty levels that are spread over fewer than ten atoms.", "run_times": ["r²SCAN and HSE06 on the channel's crystal (8 atoms): 8 s on 16 vCPUs (Intel Xeon).", "melt, quench and vibrations of the glass with PET-MAD, 6 runs (111 atoms): 1,186 to 2,713 s each on 4 vCPUs (AMD EPYC, Intel Xeon).", "r²SCAN relaxation of the glass in the DFT code, 6 runs (111 atoms): 157 to 743 s each on 16 vCPUs (AMD EPYC, Intel Xeon).", "levels of the glass in the DFT code, once with HSE06 and twice with dielectric-dependent PBE0, 6 runs (111 atoms): 330 to 728 s each on 16 vCPUs (AMD EPYC, Intel Xeon).", "melt and quench of the insulator on the channel with PET-MAD, 10 runs (282 atoms): 537 to 2,251 s each on 16 vCPUs (AMD EPYC, Intel Xeon).", "r²SCAN relaxation of the stack in the DFT code, 10 runs (378 atoms): 231 to 531 s each on 16 vCPUs (Intel Xeon)."]}